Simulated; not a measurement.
{"formula": "CaCoSi2", "space_group": "Cmcm", "property": "optical response and colour of a metal", "method": {"name": "r²SCAN", "program": "dft", "known_error": "In our tests on 21 metals, its reflectance near 633 nm missed the measured one by 4 percentage points in the median, but by 19 to 28 in copper, TiN and AuAl₂, and in an earlier test by 38 in VN."}, "notes": ["The spectrum is that of independent particles, without local fields or spin–orbit coupling. The free electrons' damping isn't calculated, but taken as 0.1 eV. The transitions between bands are smeared by 0.1 eV, and their lifetimes, which would smooth peaks and dips, are left out.", "A reflectance is a flat surface's at normal incidence, and the colour is that of its mirror reflection in daylight. They and ε are means over polarisations. The film is free-standing and has that mean ε, and the sunlight is AM1.5G. The sphere is far smaller than the wavelength, and a value for a range is a mean over photon energy. The dip is the lowest clear local minimum from 390 to 750 nm, and its place is only rough.", "The lowest plasmon is taken as the first energy at which ε₁ rises through zero with an ε₂ under 2, or under 5 if that zero is sharp. The strongest peak of energy loss can lie far higher. Over 8 eV ε₁ often grazes zero, so the plasmon can be many eV wide, and another zero could have counted. Its energy hasn't been tested against measurement.", "The remaining notes are on the crystal's structure and ground state.", "r²SCAN puts the magnetic metals Cr, Fe and Co too low in energy beside many of their compounds, so one that has been made can seem unstable, most of all where that element is among its competing phases."], "caution": "The crystal's structure or ground state is in some doubt; see the notes after the results.", "values": {"unscreened_plasma_energy_of_free_electrons_eV": 4.03, "least_unscreened_plasma_energy_over_polarisations_eV": 3.3, "polarisation_of_plasmon_and_onset": "along a", "lowest_plasmon_eV": 16.27, "interband_onset_eV": null, "reflectance_percent": {"450 nm": 38, "550 nm": 40, "633 nm": 49, "650 nm": 51}, "permittivity_at_633_nm": {"ε1": -2.1, "ε2": 12}, "dip_in_reflectance": {"wavelength_nm": 480, "reflectance_percent": 37}, "interband_ε2": {"0.5 eV": 33, "0.75 eV": 20, "1 eV": 19, "1.25 eV": 25, "1.5 eV": 20, "2 eV": 11, "3 eV": 12, "5 eV": 7.0}, "plasmonic_quality_−ε1/ε2_at_633_nm": 0.17, "colour_CIELAB": {"L*": 71, "a*": 6, "b*": 4, "C*": 7}, "sunlight_absorbed_by_an_opaque_piece_percent": 49, "daylight_through_a_10_nm_film_percent": 41, "width_of_hyperbolic_range_eV": 0.0, "absorption_of_a_small_sphere_in_water_um2_per_um3": {"400 to 700 nm": 18, "700 to 1350 nm": 6.7}, "mean_interband_ε2_from_800_to_2500_nm": 22}, "structure": {"cell": {"a": 3.788, "b": 10.711, "c": 6.468}, "sites": [["Ca", "4c", 0, 0.0539, 0.25], ["Co", "4c", 0, 0.7839, 0.25], ["Si", "8f", 0, 0.3244, 0.0582]], "relaxed_in": "r²SCAN", "starting_structure": "a guess, made by putting other elements into a known structure and scaling its cell"}, "ground_state": {"method": "r²SCAN", "program": "dft", "energy_above_hull_meV_per_atom": 28, "magnetic_order": "none"}, "notes_on_the_results": {"notes": ["The free electrons' plasma energy is 4.03 eV (4.9 along a, 3.3 along b and 3.7 along c). The plasmon is given for light polarised along a, where the crystal conducts best. That polarisation's ε₁ first rises through zero at 1.89 eV, but with an ε₂ of 11 that is too damped to count as a plasmon. The lowest zero that is sharp, or has little loss, is the plasmon at 16.27 eV.", "Up to 8 eV, the mean ε₂ of the transitions between bands has local peaks of 26 at 1.3 eV, 12 at 3.0 eV and 9.7 at 6.5 eV. For light polarised along a, the ε₂ of the transitions between bands is already over 1 at 0.3 eV, the lowest energy that is looked at, so no onset is given. A clear window, in which it stays under 1 just above the plasmon, is looked for only where the plasmon lies under 5 eV.", "At 633 nm, by axis, ε is 0.83 + 10i along a, −4.8 + 15i along b and −2.4 + 12i along c. Depending on the polarisation, it reflects 41% along a, 56% along b and 50% along c, a contrast of 15 points.", "Between 0.5 and 5 eV, a small sphere of it in water absorbs with its most prominent peak at 2.32 eV, where its cross-section for each volume is 21 μm² per μm³ and ε is −1.5 + 6.7i for the polarisation that absorbs most. By 5 eV that cross-section has risen further, to 51. The sphere's plasmon needs ε₁ near −3.5 and a small ε₂.", "From 3.51 eV to 5.16 eV, ε₁ is negative for one polarisation and positive for another, and that is the widest of several such stretches. But to count as hyperbolic it has to be larger in size than ε₂ in both, and no such range is 0.05 eV wide. Within that stretch it comes nearest at 4.80 eV, where ε is 1.0 + 8.0i along a, 3.2 + 5.5i along b and −1.6 + 8.0i along c.", "The remaining notes are on the crystal's structure and ground state.", "The crystal's relaxation moved far from the starting structure.", "Another structure of this formula, one from Alexandria in space group P2_1/m, lies 11 meV per atom below the crystal."]}, "run_times": {"this_property": ["r²SCAN single point with independent-particle optics (8 atoms, 480 k-points, 240-point k-mesh for the optics, 96 bands, k·p interpolation between the k-points): 2.0 min on 4 vCPUs (Intel Xeon)."]}}